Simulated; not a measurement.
{"formula": "Sc2ZrAs2", "space_group": "P4/mbm", "property": "Bader charges", "method": {"name": "r²SCAN, with Bader's analysis of the density", "program": "our DFT code", "known_error": "In our tests on over 100 crystals, our DFT code's and VASP's mean charges of an element differed by 0.01 e in the median, and by about 0.3 e at most, in perchlorates, where our DFT code's match a calculation with all the electrons."}, "notes": ["A Bader charge is not an oxidation state: in a salt it's usually smaller, and in an alloy it also counts how the atoms share the space.", "Our own script averages the atoms' charges, and gives any maximum of the density on a bond between two like atoms of a non-metal or metalloid to those atoms.", "Electrons between the atoms, as in an electride, count as an atom's unless the density has a maximum there."], "caution": "The crystal's structure or ground state is in some doubt; see the notes after the results.", "structure": {"cell": {"a": 7.265, "c": 3.729}, "sites": [["Sc", "4g", 0.1542, 0.6542, 0], ["Zr", "2b", 0, 0, 0.5], ["As", "4h", 0.3495, 0.8495, 0.5]], "relaxed_in": "r²SCAN", "starting_structure": "a calculated one from the Alexandria database"}, "values": {"mean_charges_e": {"Sc": 1.46, "Zr": 0.74, "As": -1.83}, "mean_basin_volumes_Å3": {"Sc": 11.9, "Zr": 21.1, "As": 26.8}}, "ground_state": {"method": "r²SCAN", "program": "our DFT code", "energy_above_hull_meV_per_atom": 83, "magnetic_order": "antiferromagnetic", "kind_of_order_is_decided_in_this_method": false}, "notes_on_the_results": {"notes": ["The remaining notes are on the crystal's structure and ground state.", "The magnetic order is undecided, since the lowest states are too close to rank with confidence. DFT often gives a metal weak moments that the real one lacks, so this one's may not be real."]}, "run_times": {"this_property": ["Our DFT code, r²SCAN single point with Bader charges (10 atoms, 448 k-points, spin-polarised): 90 s on 16 vCPUs (Intel Xeon)."]}}